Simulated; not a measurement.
{"formula": "RbBe2P3O10", "space_group": "C2/c", "property": "effective masses", "method": {"name": "r²SCAN without spin–orbit coupling or phonons, as the bare bands' conductivity masses, averaged over each edge's carriers at 300 K", "program": "The DFT code and BoltzTraP2 26.3.1", "known_error": "We have no test on bands as narrow as its holes', whose masses depend strongly on the functional, and whose real carriers often hop as small polarons, while in our tests the electrons' masses of 12 semiconductors were 8% off HSE06's."}, "notes": ["A carrier's mass is the harmonic mean over directions.", "The distance to the next band is the least at one k-point, among the states within 0.1 eV of the edge.", "A density-of-states mass gives the effective density of states at 300 K, and can lie under the conductivity mass where a band isn't parabolic.", "Values are capped at 50 mₑ. A heavier mass is only rough, and the interpolation's noise can make it far too light.", "Coordinates of k are in the reciprocal axes of the conventional cell.", "The remaining notes are on the crystal's structure and ground state.", "The gap in r²SCAN is typically 20 to 30% too narrow, by our tests."], "values": {"electron_mass_mₑ": 0.55, "electron_masses_by_direction_mₑ": {"at 5° from a": 0.53, "along b": 0.55, "at 5° from the normal to the ab plane": 0.57}, "electron_density_of_states_mass_mₑ": 0.54, "effective_density_of_conduction_states_at_300_K_per_cm3": 1e+19, "conduction_bottom_at": "Γ", "distance_to_the_next_conduction_band_eV": 1.92, "hole_mass_mₑ": 30, "hole_masses_by_direction_mₑ": {"at 8° from c": 19, "along b": 25, "at 8° from the normal to the bc plane": "over 50"}, "hole_density_of_states_mass_mₑ": 20, "effective_density_of_valence_states_at_300_K_per_cm3": 2.2e+21, "valence_top_at": "near k = (0.33, 0, 0.33)", "distance_to_the_next_valence_band_eV": 0.0}, "structure": {"cell": {"a": 12.213, "b": 8.715, "c": 8.956, "beta": 117.4}, "sites": [["Rb", "4e", 0, 0.2001, 0.25], ["Be", "8f", 0.2438, 0.0438, 0.0623], ["P", "4e", 0, 0.6188, 0.25], ["P", "8f", 0.1828, 0.1849, 0.7467], ["O", "8f", 0.0486, 0.2709, 0.6523], ["O", "8f", 0.106, 0.4727, 0.8763], ["O", "8f", 0.1707, 0.0675, 0.8625], ["O", "8f", 0.1955, 0.115, 0.6018], ["O", "8f", 0.2246, 0.1893, 0.1629]], "relaxed_in": "r²SCAN", "starting_structure": "a measured one from the Crystallography Open Database"}, "ground_state": {"method": "r²SCAN", "program": "dft", "energy_above_hull_meV_per_atom": 0, "magnetic_order": "none"}, "notes_on_the_results": {"notes": ["Holes, whose edge lies at a point near k = (0.33, 0, 0.33): 19.1 mₑ at 8° from c, 25.3 along b and 100 at 8° from the normal to the bc plane, with a harmonic mean of 29.5. Their density-of-states mass, with all bands and valleys, is 19.9 mₑ. At the edge's own wavevector, the next band lies 0.03 eV lower. Among the states within 0.1 eV of the edge, that vertical distance falls to zero."]}, "run_times": {"this_property": ["r²SCAN single point with band energies, 5 runs (32 atoms, 3×3×3 k-mesh): from 13 s (bands at 46 k-points) to 36 s (bands at 320 k-points) on 16 vCPUs (AMD EPYC), summing to 2.0 min.", "r²SCAN single point with band energies (32 atoms, 3×3×3 k-mesh, bands at 1 k-point): 14 s on 4 vCPUs (AMD EPYC).", "BoltzTraP2, band interpolation and Boltzmann transport (32 atoms, 5 bands, 272 irreducible k-points): 4 s on 4 vCPUs (Intel Xeon).", "Together these used 33 vCPU-minutes."]}}